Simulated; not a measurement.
{"formula": "Na2BaRuF8", "space_group": "P2/m", "property": "refractive index and optical absorption", "method": {"name": "r²SCAN by independent particles, moved to HSE06's gap, without excitons, local fields, phonons or spin–orbit coupling", "program": "dft", "known_error": "We have no test on magnets, and in our tests on 54 other crystals with direct gaps over 1.2 eV, it missed the refractive index measured below the gap by 3% on average."}, "notes": ["The onsets share the error of HSE06's gap. In our one test on a magnet of a 4d or 5d metal HSE06's gap was about 2 eV wider than the measured one, and in 44 magnetic insulators of 3d metals it missed by 0.7 eV on average.", "The remaining notes are on the crystal's structure and ground state.", "r²SCAN can choose the wrong magnetic order, or give one to a crystal that really has none."], "caution": "Some of these results are doubtful; see the notes after them.", "structure": {"cell": {"a": 4.493, "b": 7.572, "c": 5.458, "beta": 90.29}, "sites": [["Na", "2i", 0, 0.2461, 0], ["Ba", "1g", 0.5, 0, 0.5], ["Ru", "1h", 0.5, 0.5, 0.5], ["F", "2m", 0.0295, 0, 0.7587], ["F", "2n", 0.171, 0.5, 0.7134], ["F", "4o", 0.3542, 0.3109, 0.2872]], "relaxed_in": "r²SCAN", "starting_structure": "a calculated one from the Alexandria database"}, "values": {"refractive_index_at_long_wavelengths": 1.51, "electronic_permittivity": 2.29, "refractive_index_at_589_nm": 1.53, "refractive_index_at_589_nm_by_polarisation": {"at 41° from c": 1.5, "along b": 1.52, "at 41° from a": 1.56}, "birefringence_at_long_wavelengths": 0.058, "birefringence_at_589_nm": 0.062, "abbe_number": null, "onset_of_direct_absorption_at_1_per_μm_eV": 4.15, "onset_above_band_gap_eV": 1.43, "onset_of_direct_absorption_at_10_per_μm_eV": 6.2, "direct_absorption_at_589_nm_per_μm": 0, "efficiency_of_an_ideal_solar_cell_0.5_μm_thick_by_direct_absorption_percent": 0.6}, "ground_state": {"method": "r²SCAN", "program": "dft", "energy_above_hull_meV_per_atom": 73, "magnetic_order": "antiferromagnetic", "kind_of_order_is_decided_in_this_method": false}, "notes_on_the_results": {"notes": ["Every transition is moved up by 1.84 eV, which makes the least direct gap 2.72 eV, as in HSE06. That is also its band gap.", "The transition across r²SCAN's least direct gap is forbidden or nearly so: its Kane energy 2|p|²/m is under 0.01 eV. No transition at that point up to 3.0 eV higher has a mean Kane energy of 1 eV.", "Direct absorption that is under 1 per μm, but can still matter in a thick piece, begins at the least direct gap of 2.72 eV.", "Some polarisation reaches 1 per μm at 2.82 eV, and each has done so by 4.16 eV. But they don't all reach it at once until 6.28 eV.", "Up to 10 eV, the mean ε₂, smoothed by 0.1 eV, has 5 peaks, of which the lowest in energy and the most prominent are 0.16 at 5.3 eV, 1.3 at 6.4 eV, 1.8 at 7.0 eV and 2.7 at 9.6 eV.", "The mean index rises by 0.0120 from 656 to 486 nm, for an Abbe number of 43.9, which doesn't count, since the crystal absorbs at or near those wavelengths.", "Sunlight (AM1.5G) offers 3.8 mA/cm² above the band gap of 2.72 eV, of which a film 500 nm thick on a mirror, with no reflection at its front, absorbs 0.3. With only the radiative loss of a perfect absorber with that gap, a film's efficiency would be 0.6%. That is as uncertain as the absorption near the edge.", "The shift exceeds the gap that it corrects, so the strength of the absorption near the edge is uncertain. Where that absorption is strong, the index is uncertain too, even at long wavelengths. In a magnet one shift for all transitions is crude, and those within an ion's own shell, which colour many such crystals, are missing.", "The remaining notes are on the crystal's structure and ground state.", "The magnetic order is undecided, since the lowest states are too close to rank with confidence.", "The gap depends on the order: in r²SCAN and on the same k-points, another state, with a net moment of 2.0 μB per formula unit, has a gap that is 0.07 eV narrower.", "Without a U, the gap in r²SCAN of a compound with moments on an open d shell can be several times too narrow.", "The ground state leaves out spin–orbit coupling, which is strong on Ru, and can change or remove the moments, and with them the order and any gap."]}, "run_times": {"this_property": ["HSE06 single point with band energies (24 atoms, 3×3×3 k-mesh, bands at 8 k-points, spin-polarised): 77 s on 16 vCPUs (Intel Xeon).", "r²SCAN single point with independent-particle optics (24 atoms, 120 k-points, 60-point k-mesh for the optics, 197 bands, k·p interpolation between the k-points, spin-polarised): 1.9 min on 16 vCPUs (Intel Xeon).", "r²SCAN single point with independent-particle optics (24 atoms, 120 k-points, 1 k-point for the optics, 52 empty bands, spin-polarised): 53 s on 16 vCPUs (Intel Xeon).", "Together these used 64 vCPU-minutes."]}}